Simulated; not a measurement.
{"series": "Core levels of the products of the adsorption of the halogens on Si(100)-(2×1), with one Cl on each dimer atom", "what_changes": "the halogen", "about": "These values are gathered from the members' own records, and the series may have further members that aren't given here. A pair of members is compared in the methods that have both. The methods disagree on it if two put it in opposite orders, each by more than any stated margin, and it's otherwise too close to tell if one is within that margin. Signs are counted likewise. A percentage is null where the mean size is within the margin. Agreement between methods doesn't show that they're right.", "quantities": [{"quantity": "shift of the named atom's line from the free molecule's, in eV", "methods_and_checks": ["Plane-wave PAW DFT in VASP 6.6.1, as the difference of total energies with and without a core hole, corrected on a surface for the hole's periodic images. Each functional takes the same structure, which r²SCAN+rVV10 in our DFT code relaxed, mostly from a learned potential's proposal. Each element's binding energies are tied to one measured line, so the functionals' agreement on their size shows little, and it's their changes between members that test them. The runs have a frozen core, and on our test molecules r²SCAN's 2p shifts of Al, Si, P and S were on average 6 to 7% larger than all-electron PySCF's, by up to 0.6 eV, and some metals' were off by as large a share or more. A small shift whose initial- and final-state parts nearly cancel can be off by a larger one. A member with unlike atoms of an element gives the sort that its note names. Unless the quantity names an element, that atom can be of another element from one member to the next, as the one that binds comes first. Outside metals each face has its own zero, its vacuum level, so a change of binding energy between faces includes that of their potentials, and spectra wouldn't show it as it stands. Members can differ in their site and coverage, and their own records have the known errors."], "members": [{"member": "F2", "note": "1s of F, bonded to Si of the surface; the mean of 1 at -5.67 and 1 at -4.94 in r²SCAN; counted from free F2's F bonded to F", "r²SCAN": -5.3, "HSE06": -5.36, "PBEsol": -5.52}, {"member": "Cl2", "note": "2p3/2 of Cl, bonded to Si of the surface; the mean of 1 at -3.51 and 1 at -2.98 in r²SCAN; counted from free Cl2's Cl bonded to Cl", "r²SCAN": -3.25, "HSE06": -3.2, "PBEsol": -3.31}], "agreement": {"margin": 0.1, "all methods": {"on_each_member's_sign": {"agree": 2, "disagree": 0}, "on_each_pair's_order": {"agree": 1, "disagree": 0}}, "HSE06 against r²SCAN": {"on_each_member's_sign": {"agree": 2, "disagree": 0}, "on_each_pair's_order": {"agree": 1, "disagree": 0}, "mean_difference": -0.005, "mean_absolute_difference_as_percent_of_the_mean_size": 1.3, "mean_absolute_difference_in_changes_between_members_as_percent_of_their_mean_size": 5.4}, "PBEsol against r²SCAN": {"on_each_member's_sign": {"agree": 2, "disagree": 0}, "on_each_pair's_order": {"agree": 1, "disagree": 0}, "mean_difference": -0.14, "mean_absolute_difference_as_percent_of_the_mean_size": 3.3, "mean_absolute_difference_in_changes_between_members_as_percent_of_their_mean_size": 7.8}}}, {"quantity": "shift from the substrate's own line, of a surface atom that the species has changed, in eV", "methods_and_checks": ["Plane-wave PAW DFT in VASP 6.6.1, as the difference of total energies with and without a core hole, corrected on a surface for the hole's periodic images. Each functional takes the same structure, which r²SCAN+rVV10 in our DFT code relaxed, mostly from a learned potential's proposal. Each element's binding energies are tied to one measured line, so the functionals' agreement on their size shows little, and it's their changes between members that test them. The runs have a frozen core, and on our test molecules r²SCAN's 2p shifts of Al, Si, P and S were on average 6 to 7% larger than all-electron PySCF's, by up to 0.6 eV, and some metals' were off by as large a share or more. A small shift whose initial- and final-state parts nearly cancel can be off by a larger one. A member with unlike atoms of an element gives the sort that its note names. Unless the quantity names an element, that atom can be of another element from one member to the next, as the one that binds comes first. Outside metals each face has its own zero, its vacuum level, so a change of binding energy between faces includes that of their potentials, and spectra wouldn't show it as it stands. Members can differ in their site and coverage, and their own records have the known errors."], "members": [{"member": "F2", "note": "2p3/2 of surface Si bonded to Cl and 2 Si, and to F of the species", "r²SCAN": 1.97, "HSE06": 1.96, "PBEsol": 1.75}, {"member": "Cl2", "note": "2p3/2 of surface Si bonded to Cl and 2 Si, and to Cl of the species; the mean of 1 at 1.72 and 1 at 2.04 in r²SCAN", "r²SCAN": 1.88, "HSE06": 1.92, "PBEsol": 1.69}], "agreement": {"margin": 0.1, "all methods": {"on_each_member's_sign": {"agree": 2, "disagree": 0}, "on_each_pair's_order": {"agree": 0, "disagree": 0, "too_close_to_tell": 1}}, "HSE06 against r²SCAN": {"on_each_member's_sign": {"agree": 2, "disagree": 0}, "on_each_pair's_order": {"agree": 0, "disagree": 0, "too_close_to_tell": 1}, "mean_difference": 0.015, "mean_absolute_difference_as_percent_of_the_mean_size": 1.3, "mean_absolute_difference_in_changes_between_members_as_percent_of_their_mean_size": null}, "PBEsol against r²SCAN": {"on_each_member's_sign": {"agree": 2, "disagree": 0}, "on_each_pair's_order": {"agree": 0, "disagree": 0, "too_close_to_tell": 1}, "mean_difference": -0.205, "mean_absolute_difference_as_percent_of_the_mean_size": 10.6, "mean_absolute_difference_in_changes_between_members_as_percent_of_their_mean_size": null}}}]}